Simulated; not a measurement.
{"formula": "C17H7BrMnNO4", "space_group": "P-1", "property": "Bader charges", "method": {"name": "r²SCAN+rVV10, with Bader's analysis of the density", "program": "our DFT code", "known_error": "In our tests on over 100 crystals, our DFT code's and VASP's mean charges of an element differed by 0.01 e in the median, and by about 0.3 e at most, in perchlorates, where our DFT code's match a calculation with all the electrons."}, "notes": ["Sites are numbered by element in the order of the structure's list, and are given only where an element's atoms differ by 0.05 e or more.", "A Bader charge is not an oxidation state: in a salt it's usually smaller, and in an alloy it also counts how the atoms share the space.", "Our own script averages the atoms' charges, and gives any maximum of the density on a bond between two like atoms of a non-metal or metalloid to those atoms.", "The remaining notes are on the crystal's structure and ground state.", "In a crystal of molecules, the gap in r²SCAN+rVV10 was typically 35 to 45% narrower than by G₀W₀ in our tests."], "values": {"mean_charges_e": {"N": -1.32, "H": 0.07, "Mn": 1.15, "C": 0.27, "O": -1.21, "Br": -0.08}, "charges_of_unlike_sites_e": {"H1": 0.04, "H2": 0.06, "H3": 0.07, "H4": 0.1, "H5": 0.05, "H6": 0.1, "H7": 0.08, "C1": 0.02, "C2": 0.48, "C3": 1.0, "C4": -0.11, "C5": 0.95, "C6": 1.0, "C7": -0.01, "C8": 0.97, "C9": 0.56, "C10": -0.01, "C11": -0.04, "C12": 0.03, "C13": -0.2, "C14": 0.01, "C15": -0.03, "C16": 0.0, "C17": -0.04}, "mean_basin_volumes_Å3": {"N": 11.8, "H": 6.7, "Mn": 8.0, "C": 10.3, "O": 19.6, "Br": 34.7}}, "structure": {"cell": {"a": 6.39, "b": 10.763, "c": 11.003, "alpha": 93.27, "beta": 103.73, "gamma": 100.02}, "sites": [["N", "2i", 0.0714, 0.2563, 0.3026], ["H", "2i", 0.1274, 0.1007, 0.0298], ["H", "2i", 0.2511, 0.9083, 0.1097], ["H", "2i", 0.3162, 0.9767, 0.4454], ["H", "2i", 0.3721, 0.3696, 0.3847], ["H", "2i", 0.3781, 0.3065, 0.0685], ["H", "2i", 0.4413, 0.1925, 0.7743], ["H", "2i", 0.4598, 0.8026, 0.5206], ["Mn", "2i", 0.0895, 0.6067, 0.7803], ["C", "2i", 0.0284, 0.0334, 0.336], ["C", "2i", 0.0549, 0.8617, 0.7138], ["C", "2i", 0.0668, 0.6571, 0.9373], ["C", "2i", 0.1209, 0.0861, 0.6901], ["C", "2i", 0.1622, 0.5119, 0.2603], ["C", "2i", 0.1759, 0.5785, 0.6367], ["C", "2i", 0.2477, 0.0551, 0.4059], ["C", "2i", 0.256, 0.4981, 0.8465], ["C", "2i", 0.2777, 0.2742, 0.3709], ["C", "2i", 0.2759, 0.873, 0.7829], ["C", "2i", 0.2958, 0.1069, 0.0834], ["C", "2i", 0.3339, 0.1, 0.7566], ["C", "2i", 0.3435, 0.7619, 0.8263], ["C", "2i", 0.3714, 0.176, 0.4242], ["C", "2i", 0.3634, 0.999, 0.1271], ["C", "2i", 0.418, 0.993, 0.8044], ["C", "2i", 0.4399, 0.2253, 0.1061], ["O", "2i", 0.0678, 0.6889, 0.0387], ["O", "2i", 0.2418, 0.5609, 0.5501], ["O", "2i", 0.3241, 0.585, 0.285], ["O", "2i", 0.367, 0.4287, 0.8854], ["Br", "2i", 0.0138, 0.2304, 0.6288]], "relaxed_in": "r²SCAN+rVV10", "starting_structure": "a measured one from the Crystallography Open Database"}, "ground_state": {"method": "r²SCAN+rVV10", "program": "our DFT code", "energy_above_hull_meV_per_atom": 338, "magnetic_order": "none"}, "run_times": {"this_property": ["Our DFT code, r²SCAN+rVV10 single point with Bader charges (62 atoms, 72 k-points): 2.9 min on 16 vCPUs (Intel Xeon)."]}}